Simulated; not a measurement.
{"formula": "TeO2", "space_group": "Pbca", "property": "point defect", "of": {"defect": "Al on Te's site"}, "method": {"name": "HSE06 supercell at one k-point, with the atoms held where r²SCAN+rVV10 left them after a search in PBEsol, and corrected for its size", "program": "VASP 6.6.1, with our DFT code for the band gap and the permittivities, and pydefect 0.10.1 for the correction", "known_error": "Only two deep acceptors' levels were checked, which were 0.06 and 0.13 eV deeper than measured; it binds localised holes less deeply than our study in r²SCAN, by up to 2 eV in the widest gaps."}, "notes": ["Charges from −1 to −3 were calculated, in a supercell of 96 atoms whose images lie 11.2 Å apart. There, at one mean-value k-point, away from Γ, VASP relaxed six defect structures with PBEsol, and then, with r²SCAN+rVV10, the best at each charge that the defect held. A relaxation stops, often at its first step in the second functional, once it is predicted to gain under 4 meV more in the first or 8 meV in the second, and that gain is counted. One that runs out of steps may have up to 50 meV left. The size correction (after Kumagai and Oba) uses a static permittivity of 8 to 23 by axis.", "Only the nearest neighbours are listed, so longer bonds may be left out.", "The remaining notes are on the crystal's structure and ground state.", "A real form can lie above another if it is made at high pressure or temperature. DFT can also misrank two forms, as r²SCAN puts rutile above anatase, and hcp Co above bcc.", "The gap in r²SCAN+rVV10 is typically 20 to 30% too narrow, by our tests."], "caution": "Some of these results are doubtful; see the notes after them.", "values": {"host_band_gap_eV": 3.29, "stable_charges": [0, -1], "further_charges_may_be_stable": true, "transition_levels": [{"charges": "0/-1", "above_valence_band_eV": 0.66, "below_conduction_band_eV": 2.63}]}, "structure": {"cell": {"a": 5.359, "b": 5.61, "c": 12.159}, "sites": [["Te", "8c", 0.0205, 0.123, 0.1177], ["O", "8c", 0.139, 0.1697, 0.9715], ["O", "8c", 0.2137, 0.0808, 0.6666]], "relaxed_in": "r²SCAN+rVV10", "starting_structure": "a measured one from the Crystallography Open Database"}, "ground_state": {"method": "r²SCAN+rVV10", "program": "our DFT code", "energy_above_hull_meV_per_atom": 7, "magnetic_order": "none"}, "notes_on_the_results": {"notes": ["VASP then ran HSE06 on two of the defect's structures and on the perfect cell, with the atoms held. Those are the states that were stable in r²SCAN or might become so, and the hybrid hasn't tested any other charge. The valence-band top is the perfect cell's highest level, moved by r²SCAN's step from its k-point to the true top, and the gap of 3.3 eV is HSE06's by our DFT code. These values leave out spin–orbit coupling, which narrows the ground state's gap by 0.07 eV.", "As the Fermi level rises through the gap, the defect's charge goes from 0 to −1. (0/−1) lies 0.66 eV above the valence-band top and 2.63 eV below the conduction-band bottom. No positive state was found to be stable in the gap (but no starting structure put a second hole into the first one's distortion).", "Counting from the valence-band top, the study from r²SCAN+rVV10's energies, in the same gap, has (0/−1) at 0.89 eV. That study's energy at a charge of 0 isn't plain r²SCAN's, whose self-interaction tends to spread a carrier. The trapped hole's energy is taken from its orbital, as calculated in the same structure without that carrier.", "At a charge of −1, it has 4 O at 1.76 to 1.85 Å, where Te had 4 O at 1.91 to 2.15 Å, and lies 0.7 Å off the site. At a charge of 0, with one unpaired electron and 60% of the atoms' spin on one Te and two O, it has 4 O at 1.75 to 1.83 Å, where Te had 4 O at 1.91 to 2.15 Å, and lies 0.8 Å off the site.", "With self-interaction taken out, the study in r²SCAN traps a hole 0.89 eV from the valence-band top, at a charge of 0. Methods can differ by half an eV or more on such a carrier, even on one structure.", "No run was made at a positive charge, since the search stops where PBEsol shows no level of the defect's own for more holes, so such a state isn't ruled out.", "HSE06 often makes so wide a gap too narrow, by a few tenths of an eV or, in the widest, by over 2 eV, so levels may lie further from one edge or both than is given, and one just inside the true gap may be missed.", "The remaining notes are on the crystal's structure and ground state.", "The crystal lies 7 meV per atom above another structure of this formula, a measured one (COD 1530871) in space group P4_32_12, whose strongest bonds, judged by their lengths, form a three-dimensional network."]}, "run_times": {"this_property": ["Our DFT code, r²SCAN single point, 2 runs (24 atoms): 9 s (24 k-points) and 24 s (100 k-points) on 4 vCPUs (AMD EPYC).", "Our DFT code, r²SCAN single point with band energies (24 atoms, 24 k-points, bands at 70 k-points): 13 s on 16 vCPUs (AMD EPYC).", "Our DFT code, r²SCAN single point with band energies, 2 runs (24 atoms): 12 s (24 k-points, bands at 12 k-points) and 24 s (64 k-points, bands at 4 k-points) on 4 vCPUs (AMD EPYC).", "Our DFT code, HSE06 single point with band energies (24 atoms, 24 k-points, bands at 1 k-point): 91 s on 16 vCPUs (AMD EPYC).", "Our DFT code, r²SCAN DFPT Γ-point phonons, permittivity and Born charges with their ground state (24 atoms, 48 k-points, further k-points of its own for the field's response): 84 s on 16 vCPUs (AMD EPYC).", "pydefect, finite-size charge corrections, 18 runs: 2 to 6 s each on 4 vCPUs (AMD EPYC), summing to 60 s.", "Its runs, timed or not, include those on the perfect crystal, and the semilocal search for the defect's structures."]}}